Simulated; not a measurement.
{"material": "Tm on AlGaSb₂(001)", "family": "semiconductors under one contact", "design": {"semiconductor": "AlGaSb2", "face": "(001)", "contact": "Tm"}, "name": "Tm on AlGaSb₂(001)", "semiconductor": "AlGaSb2", "semiconductor_face": "(001)", "contact": "Tm", "contact_structure": "hcp", "contact_space_group": "P6_3/mmc", "spin": "none, so any magnetic order is left out", "terminating_element": null, "segregated_element": null, "method": "Periodic cells of alternating semiconductor and contact, each with two interfaces and its own orientation of the contact, which takes the strain. The learned potential PET-MAD chose each cell's endings and arrangement. Our DFT code then relaxed all but the semiconductor's middle in r²SCAN (PAW, 480 eV). A barrier joins r²SCAN's Fermi level to the bulk's HSE06 band edges through the electrostatic potential in that middle, with spin–orbit coupling in the valence edge. It and the interface energy are means of the cell's two interfaces. The interface energy is against the bulk semiconductor and the strained contact, whose strain energy is the learned potential's, at the chemical potentials given, which are in the middle of any range that is left free, and against the pure element for any added atoms. That with no reservoir has each cell at the potentials that favour it least, of those that the two crystals allow with the difference between the two mixed elements held as given. A relaxation has settled once its forces are under 0.12 eV/Å and the next step promises under 0.03 eV, or once they are under 0.35 eV/Å and two steps have gained under 0.03 eV.", "check_against_measurements": {"summary": "The calculated electron barriers were compared with 84 published values, for cleanly laid metals and a few silicides on 16 semiconductors, and their difference between two semiconductors under one contact was 0.42 eV off (root mean square), or 0.38 eV without two partly finished cases. Diamond, SiC, GaN and ZnO were then set aside, as their barriers had been 0.6 to 1.2 eV off in separate checks of changing the contact, and on the other eleven it was 0.30 eV off, against 0.58 eV for predicting none, with barriers that were 0.16 eV too low on average, and nearly 0.4 eV on ZnS, ZnTe and CdTe. The difference between two contacts on one III–V crystal was worse than predicting none, and so was that between two nitrides or other such compounds on Si or Ge. On Ge, counting a later comparison, six of the seven contacts that were calculated under 0.35 eV measure 0.49 to 0.60. The ordered alloys, InAs, GaSb, AlSb, AlP, BP, BAs, BeTe, CdSe, the polar faces of CdS, compound contacts on any of these but Si and Ge, hole barriers, interface energies and the effect of changing the face are unchecked.", "properties": {"electron barrier": {"bar": "missed, with an error in a change of 0.42 eV, against a bar of 0.40 and 1.50 for predicting no change, once two partly finished cases are counted", "least_change_taken_as_resolved": "0.45 eV"}}, "failed": {"a barrier's change between two contacts on one III–V crystal": "an error in a change of 0.22 eV, against a bar of 0.40 and 0.17 for predicting no change", "a barrier's change between two nitrides or other such compounds on Si or Ge": "an error in a change of 0.36 eV, against a bar of 0.40 and 0.26 for predicting no change"}}, "known_limit": "Where our DFT code holds a lanthanide's 4f shell in the core, it uses pslibrary's PAW files with an added f projector. That projector was set by agreement with VASP, so a repeat in VASP isn't wholly independent.", "notes": ["the 4f electrons of Tm are held in the core, as for a trivalent atom", "every interface is clean and at 0 K; the search lets the outer 3 to 4 Å of each crystal mix, which for a reactive metal can take up most or all of the contact, as that may be only 11 Å thick", "the search is short and can miss the lowest arrangement, and the barriers have no image lowering or band bending", "the k-mesh is shifted to leave out the zone's centre, so states at a band's very edge aren't sampled; a negative barrier means that the Fermi level lies in the band, and its size is rough", "VASP supplied the band edges' small steps from the k-mesh to the true extrema, and the spin–orbit shift", "the learned potential was given Y in place of Tm", "the two mixed elements' chemical potentials differ as the energies of formation of AlSb and GaSb do, or as nearly as the contact allows", "AlGaSb₂ is an ordered crystal, which stands for the alloy with equal parts", "a parent compound's calculated gap is 0.2 to 0.4 eV too narrow, so this crystal's is probably narrower than the real alloy's"], "caution": "Some of these results are doubtful; see the notes after them.", "electron_barrier_eV": 0.04, "hole_barrier_eV": 0.8, "hse06_band_gap_eV": 0.85, "interface_energy_J_per_m2": -2.0, "interface_energy_with_no_reservoir_J_per_m2": -1.9, "values_are": "means over the cells", "cells_without_a_result": 0, "barrier_standard_error_eV": 0.1, "barrier_standard_error_is": "from the 0.14 eV by which such a contact's cells usually scatter", "chemical_potentials_against_the_elements_eV": {"Al": -0.3, "Ga": -0.23, "Sb": -0.23, "Tm": 0.0}, "cells": [{"contact_face": "(0001)", "contact_strains_percent": [-0.0, -3.8], "area_angstrom2": 95.0, "formula": "Al19Ga20Sb45Tm44", "electron_barrier_eV": 0.0, "hole_barrier_eV": 0.85, "interface_energy_J_per_m2": -2.13, "depth_of_the_deepest_atom_whose_bonding_differs_from_the_bulks_angstrom": 4.6, "k_mesh": [4, 2, 1], "largest_force_eV_per_angstrom": 0.075, "relaxation_settled": true, "thickest_mixed_layer_angstrom": 4.0, "contact_atoms": 44, "contact_atoms_over_3.6_angstrom_from_the_semiconductors": 9, "structure_from_the_learned_potential": {"lattice_angstrom": [[4.358, 4.358, 0.0], [-13.075, 8.716, 0.0], [4.767, -5.322, 39.045]], "species": ["Tm", "Tm", "Tm", "Tm", "Tm", "Tm", "Tm", "Tm", "Tm", "Sb", "Sb", "Sb", "Sb", "Sb", "Tm", "Tm", "Tm", "Tm", "Tm", "Al", "Al", "Al", "Al", "Tm", "Tm", "Sb", "Sb", "Sb", "Sb", "Sb", "Ga", "Ga", "Ga", "Ga", "Ga", "Sb", "Sb", "Sb", "Sb", "Sb", "Al", "Al", "Al", "Al", "Al", "Sb", "Sb", "Sb", "Sb", "Sb", "Ga", "Ga", "Ga", "Ga", "Ga", "Sb", "Sb", "Sb", "Sb", "Sb", "Al", "Al", "Al", "Al", "Al", "Sb", "Sb", "Sb", "Sb", "Sb", "Ga", "Ga", "Ga", "Ga", "Ga", "Sb", "Sb", "Sb", "Sb", "Sb", "Al", "Al", "Al", "Al", "Al", "Sb", "Sb", "Sb", "Sb", "Sb", "Ga", "Ga", "Ga", "Ga", "Ga", "Tm", "Tm", "Tm", "Tm", "Tm", "Tm", "Tm", "Tm", "Tm", "Tm", "Sb", "Sb", "Sb", "Sb", "Sb", "Tm", "Tm", "Tm", "Tm", "Tm", "Tm", "Tm", "Tm", "Tm", "Tm", "Tm", "Tm", "Tm", "Tm", "Tm", "Tm", "Tm", "Tm"], "cartesian_positions_angstrom": [[-0.219, 4.653, -16.142], [-1.642, 1.689, -16.062], [1.834, 1.944, -15.985], [-5.519, 9.568, -15.825], [-4.427, 3.723, -15.945], [-8.209, 12.029, -15.874], [-3.04, 6.783, -15.827], [-8.797, 8.5, -15.675], [-6.517, 6.196, -15.64], [-2.198, 4.13, -13.968], [2.238, 4.046, -13.837], [-10.937, 8.46, -13.266], [-2.212, 8.288, -13.158], [-6.554, 8.394, -13.047], [-0.077, 1.983, -12.659], [0.176, 6.145, -12.634], [-8.784, 10.638, -12.588], [-8.731, 6.28, -12.512], [-4.407, 6.047, -12.521], [-1.981, 4.088, -11.367], [2.085, 3.584, -11.103], [-2.147, 6.576, -10.64], [-2.146, 1.672, -10.301], [-10.936, 8.685, -10.148], [-6.66, 8.745, -9.928], [-8.736, 6.489, -9.461], [-8.859, 10.965, -9.477], [-4.474, 6.579, -9.345], [0.184, 2.226, -9.25], [-0.037, 6.642, -9.09], [-8.739, 8.74, -7.713], [-4.352, 4.505, -7.661], [-4.324, 8.746, -7.704], [-0.021, 0.014, -7.688], [-0.012, 4.397, -7.66], [-10.896, 8.716, -6.152], [-6.537, 4.358, -6.152], [-6.537, 8.716, -6.152], [2.179, 4.358, -6.152], [-2.179, 4.358, -6.152], [-6.537, 10.896, -4.608], [-2.179, 6.537, -4.608], [-6.537, 6.537, -4.608], [-10.896, 10.896, -4.608], [-2.179, 2.179, -4.608], [-8.716, 6.537, -3.064], [0.0, 6.537, -3.064], [-4.358, 6.537, -3.064], [-8.716, 10.896, -3.064], [0.0, 2.179, -3.064], [-8.716, 8.716, -1.532], [-4.358, 4.358, -1.532], [-4.358, 8.716, -1.532], [0.0, 0.0, -1.532], [0.0, 4.358, -1.532], [-10.896, 8.716, 0.0], [-6.537, 4.358, 0.0], [-6.537, 8.716, 0.0], [2.179, 4.358, 0.0], [-2.179, 4.358, 0.0], [-6.537, 10.896, 1.544], [-2.179, 6.537, 1.544], [-6.537, 6.537, 1.544], [-10.896, 10.896, 1.544], [-2.179, 2.179, 1.544], [-8.716, 6.537, 3.088], [0.0, 6.537, 3.088], [-4.358, 6.537, 3.088], [-8.716, 10.896, 3.088], [0.0, 2.179, 3.088], [-8.716, 8.716, 4.62], [-4.358, 4.358, 4.62], [-4.358, 8.716, 4.62], [0.0, 0.0, 4.62], [0.0, 4.358, 4.62], [-10.896, 8.716, 6.152], [-6.537, 4.358, 6.152], [-6.537, 8.716, 6.152], [2.179, 4.358, 6.152], [-2.179, 4.358, 6.152], [-6.542, 10.896, 7.658], [-2.171, 6.537, 7.664], [-6.527, 6.538, 7.658], [-10.913, 10.896, 7.662], [-2.186, 2.179, 7.665], [-4.35, 6.509, 9.245], [-8.729, 10.887, 9.234], [-8.712, 6.518, 9.229], [-0.016, 2.169, 9.257], [-0.001, 6.515, 9.261], [-4.362, 4.348, 11.121], [-4.358, 8.704, 11.091], [-0.015, 4.352, 11.138], [-8.723, 8.711, 11.09], [-8.737, 13.064, 11.118], [2.164, 2.175, 11.513], [-6.54, 10.89, 11.484], [-2.19, 2.176, 11.55], [-6.536, 6.532, 11.508], [-2.182, 6.535, 11.541], [-4.356, 4.367, 13.969], [-4.357, 8.721, 13.928], [-0.004, 4.364, 13.99], [-8.726, 8.719, 13.927], [4.339, 4.349, 13.969], [2.125, 2.137, 14.629], [-6.503, 10.919, 14.587], [-2.164, 2.209, 14.694], [-6.559, 6.528, 14.642], [-2.204, 6.541, 14.692], [-10.874, 8.651, 17.071], [-0.103, 2.322, 17.17], [-8.55, 6.294, 17.082], [-2.463, 4.613, 17.181], [-1.698, 8.349, 17.202], [-4.782, 7.074, 17.142], [0.673, 5.835, 17.347], [3.18, 3.376, 17.302], [-7.376, 9.484, 17.209], [-1.234, 6.255, 20.294], [-2.107, 2.771, 20.293], [-3.656, 8.65, 20.109], [-4.481, 5.143, 20.142], [-6.097, 11.089, 20.056], [-6.864, 7.53, 20.028], [0.251, 0.399, 20.176], [-9.404, 10.01, 20.072], [1.272, 3.748, 20.323]]}, "structure_relaxed_in_r2scan": {"lattice_angstrom": [[4.358, 4.358, 0.0], [-13.075, 8.716, 0.0], [4.749, -5.419, 38.547]], "species": ["Tm", "Tm", "Tm", "Tm", "Tm", "Tm", "Tm", "Tm", "Tm", "Sb", "Sb", "Sb", "Sb", "Sb", "Tm", "Tm", "Tm", "Tm", "Tm", "Al", "Al", "Al", "Al", "Tm", "Tm", "Sb", "Sb", "Sb", "Sb", "Sb", "Ga", "Ga", "Ga", "Ga", "Ga", "Sb", "Sb", "Sb", "Sb", "Sb", "Al", "Al", "Al", "Al", "Al", "Sb", "Sb", "Sb", "Sb", "Sb", "Ga", "Ga", "Ga", "Ga", "Ga", "Sb", "Sb", "Sb", "Sb", "Sb", "Al", "Al", "Al", "Al", "Al", "Sb", "Sb", "Sb", "Sb", "Sb", "Ga", "Ga", "Ga", "Ga", "Ga", "Sb", "Sb", "Sb", "Sb", "Sb", "Al", "Al", "Al", "Al", "Al", "Sb", "Sb", "Sb", "Sb", "Sb", "Ga", "Ga", "Ga", "Ga", "Ga", "Tm", "Tm", "Tm", "Tm", "Tm", "Tm", "Tm", "Tm", "Tm", "Tm", "Sb", "Sb", "Sb", "Sb", "Sb", "Tm", "Tm", "Tm", "Tm", "Tm", "Tm", "Tm", "Tm", "Tm", "Tm", "Tm", "Tm", "Tm", "Tm", "Tm", "Tm", "Tm", "Tm"], "cartesian_positions_angstrom": [[-0.3, 4.666, -16.018], [-1.671, 1.677, -15.957], [1.777, 1.946, -15.92], [-5.573, 9.594, -15.712], [-4.428, 3.713, -15.873], [-8.232, 12.032, -15.77], [-3.07, 6.824, -15.681], [-8.826, 8.494, -15.595], [-6.548, 6.195, -15.531], [-2.262, 4.109, -13.888], [2.256, 4.009, -13.801], [-10.939, 8.394, -13.238], [-2.176, 8.281, -13.039], [-6.581, 8.369, -13.004], [-0.048, 1.958, -12.745], [0.215, 6.126, -12.688], [-8.809, 10.603, -12.584], [-8.747, 6.252, -12.522], [-4.386, 6.055, -12.516], [-1.689, 4.078, -11.298], [1.956, 3.524, -11.057], [-2.092, 6.572, -10.613], [-2.122, 1.637, -10.384], [-10.928, 8.746, -10.175], [-6.75, 8.724, -9.932], [-8.82, 6.48, -9.544], [-8.89, 11.038, -9.6], [-4.475, 6.613, -9.388], [0.162, 2.171, -9.2], [0.037, 6.696, -9.087], [-8.746, 8.791, -7.74], [-4.35, 4.562, -7.664], [-4.333, 8.787, -7.73], [-0.022, -0.068, -7.681], [-0.011, 4.414, -7.681], [-10.896, 8.716, -6.152], [-6.537, 4.358, -6.152], [-6.537, 8.716, -6.152], [2.179, 4.358, -6.152], [-2.179, 4.358, -6.152], [-6.537, 10.896, -4.608], [-2.179, 6.537, -4.608], [-6.537, 6.537, -4.608], [-10.896, 10.896, -4.608], [-2.179, 2.179, -4.608], [-8.716, 6.537, -3.064], [0.0, 6.537, -3.064], [-4.358, 6.537, -3.064], [-8.716, 10.896, -3.064], [0.0, 2.179, -3.064], [-8.716, 8.716, -1.532], [-4.358, 4.358, -1.532], [-4.358, 8.716, -1.532], [0.0, 0.0, -1.532], [0.0, 4.358, -1.532], [-10.896, 8.716, 0.0], [-6.537, 4.358, 0.0], [-6.537, 8.716, 0.0], [2.179, 4.358, 0.0], [-2.179, 4.358, 0.0], [-6.537, 10.896, 1.544], [-2.179, 6.537, 1.544], [-6.537, 6.537, 1.544], [-10.896, 10.896, 1.544], [-2.179, 2.179, 1.544], [-8.716, 6.537, 3.088], [0.0, 6.537, 3.088], [-4.358, 6.537, 3.088], [-8.716, 10.896, 3.088], [0.0, 2.179, 3.088], [-8.716, 8.716, 4.62], [-4.358, 4.358, 4.62], [-4.358, 8.716, 4.62], [0.0, 0.0, 4.62], [0.0, 4.358, 4.62], [-10.896, 8.716, 6.152], [-6.537, 4.358, 6.152], [-6.537, 8.716, 6.152], [2.179, 4.358, 6.152], [-2.179, 4.358, 6.152], [-6.549, 10.897, 7.685], [-2.173, 6.538, 7.693], [-6.535, 6.538, 7.687], [-10.92, 10.897, 7.692], [-2.185, 2.18, 7.696], [-4.356, 6.542, 9.273], [-8.734, 10.913, 9.266], [-8.722, 6.548, 9.259], [-0.016, 2.194, 9.296], [-0.0, 6.548, 9.292], [-4.36, 4.376, 11.183], [-4.356, 8.736, 11.167], [-0.012, 4.376, 11.238], [-8.742, 8.73, 11.146], [-8.709, 13.092, 11.197], [2.17, 2.221, 11.577], [-6.552, 10.892, 11.534], [-2.197, 2.193, 11.6], [-6.54, 6.556, 11.545], [-2.185, 6.568, 11.584], [-4.364, 4.375, 13.962], [-4.377, 8.742, 13.928], [0.003, 4.405, 14.008], [-8.736, 8.775, 13.915], [4.317, 4.366, 13.969], [2.1, 2.16, 14.633], [-6.485, 10.957, 14.57], [-2.15, 2.266, 14.67], [-6.56, 6.555, 14.605], [-2.231, 6.568, 14.656], [-10.849, 8.634, 16.994], [-0.103, 2.299, 17.102], [-8.518, 6.285, 16.981], [-2.43, 4.63, 17.094], [-1.639, 8.31, 17.13], [-4.756, 7.072, 17.039], [0.747, 5.822, 17.253], [3.264, 3.289, 17.247], [-7.298, 9.428, 17.072], [-1.247, 6.209, 20.03], [-2.097, 2.691, 20.049], [-3.686, 8.589, 19.846], [-4.476, 5.073, 19.917], [-6.168, 11.028, 19.792], [-6.861, 7.438, 19.784], [0.25, 0.347, 19.959], [-9.428, 9.893, 19.855], [1.283, 3.678, 20.09]]}}, {"contact_face": "(0001)", "contact_strains_percent": [3.9, -0.0], "area_angstrom2": 57.0, "formula": "Al12Ga12Sb27Tm30", "electron_barrier_eV": 0.09, "hole_barrier_eV": 0.76, "interface_energy_J_per_m2": -1.88, "rough_electron_barriers_at_the_semiconductors_upper_and_lower_faces_from_the_field_in_its_middle_eV": [-0.06, 0.23], "depth_of_the_deepest_atom_whose_bonding_differs_from_the_bulks_angstrom": 4.4, "k_mesh": [4, 4, 1], "largest_force_eV_per_angstrom": 0.079, "relaxation_settled": true, "thickest_mixed_layer_angstrom": 3.4, "contact_atoms": 30, "contact_atoms_over_3.6_angstrom_from_the_semiconductors": 10, "structure_from_the_learned_potential": {"lattice_angstrom": [[4.358, 4.358, 0.0], [-8.716, 4.358, 0.0], [0.093, -1.093, 41.869]], "species": ["Tm", "Tm", "Tm", "Tm", "Tm", "Sb", "Sb", "Sb", "Tm", "Tm", "Tm", "Al", "Al", "Tm", "Al", "Sb", "Sb", "Sb", "Ga", "Ga", "Ga", "Sb", "Sb", "Sb", "Al", "Al", "Al", "Sb", "Sb", "Sb", "Ga", "Ga", "Ga", "Sb", "Sb", "Sb", "Al", "Al", "Al", "Sb", "Sb", "Sb", "Ga", "Ga", "Ga", "Sb", "Sb", "Sb", "Al", "Al", "Al", "Sb", "Sb", "Sb", "Ga", "Ga", "Ga", "Tm", "Tm", "Tm", "Tm", "Tm", "Tm", "Sb", "Sb", "Sb", "Tm", "Tm", "Tm", "Tm", "Tm", "Tm", "Tm", "Tm", "Tm", "Tm", "Tm", "Tm", "Tm", "Tm", "Tm"], "cartesian_positions_angstrom": [[-1.641, 6.435, -16.084], [-4.841, 5.271, -16.047], [0.841, 3.521, -15.988], [-2.488, 2.474, -15.997], [0.005, 0.064, -15.888], [-2.246, 4.54, -13.816], [-6.562, 4.51, -13.652], [2.143, 4.532, -13.337], [-0.132, 2.341, -12.62], [-4.255, 6.664, -12.508], [-4.42, 2.413, -12.514], [-1.988, 4.413, -11.145], [-6.63, 5.118, -10.905], [1.977, 4.248, -10.239], [-2.184, 6.955, -10.225], [-0.129, 2.042, -9.48], [-4.087, 2.298, -9.285], [-4.599, 6.514, -9.232], [-4.348, 4.371, -7.642], [0.02, 0.014, -7.683], [-0.056, 4.356, -7.763], [-6.537, 4.358, -6.152], [2.179, 4.358, -6.152], [-2.179, 4.358, -6.152], [-2.179, 6.537, -4.608], [-6.537, 6.537, -4.608], [-2.179, 2.179, -4.608], [-4.358, 2.179, -3.064], [-4.358, 6.537, -3.064], [0.0, 2.179, -3.064], [-4.358, 4.358, -1.532], [0.0, 0.0, -1.532], [0.0, 4.358, -1.532], [-6.537, 4.358, 0.0], [2.179, 4.358, 0.0], [-2.179, 4.358, 0.0], [-2.179, 6.537, 1.544], [-6.537, 6.537, 1.544], [-2.179, 2.179, 1.544], [-4.358, 2.179, 3.088], [-4.358, 6.537, 3.088], [0.0, 2.179, 3.088], [-4.358, 4.358, 4.62], [0.0, 0.0, 4.62], [0.0, 4.358, 4.62], [-6.537, 4.358, 6.152], [2.179, 4.358, 6.152], [-2.179, 4.358, 6.152], [-2.178, 6.538, 7.661], [-6.539, 6.538, 7.661], [-2.184, 2.18, 7.661], [-0.005, 2.163, 9.243], [-4.359, 6.515, 9.244], [-0.004, 6.519, 9.25], [-4.366, 8.706, 11.094], [-4.365, 4.35, 11.116], [-0.01, 4.344, 11.117], [-6.542, 6.533, 11.513], [-2.183, 6.536, 11.523], [-2.186, 2.167, 11.521], [-8.719, 4.357, 13.939], [-0.015, 4.357, 13.957], [-4.355, 4.358, 13.96], [-6.537, 6.54, 14.642], [-2.216, 2.123, 14.651], [-2.156, 6.59, 14.655], [-4.367, 2.206, 17.128], [2.494, 4.071, 17.155], [-6.937, 4.718, 17.173], [-3.609, 5.741, 17.274], [-0.823, 3.033, 17.282], [-4.155, 7.73, 20.068], [-5.017, 4.198, 20.088], [-2.395, 1.613, 20.082], [1.137, 2.446, 20.093], [-1.522, 5.099, 20.058], [-7.018, 4.786, 23.038], [-3.535, 5.741, 22.932], [-0.947, 3.094, 22.99], [2.559, 3.907, 22.985], [-4.361, 2.212, 22.934]]}, "structure_relaxed_in_r2scan": {"lattice_angstrom": [[4.358, 4.358, 0.0], [-8.716, 4.358, 0.0], [0.198, -0.904, 40.94]], "species": ["Tm", "Tm", "Tm", "Tm", "Tm", "Sb", "Sb", "Sb", "Tm", "Tm", "Tm", "Al", "Al", "Tm", "Al", "Sb", "Sb", "Sb", "Ga", "Ga", "Ga", "Sb", "Sb", "Sb", "Al", "Al", "Al", "Sb", "Sb", "Sb", "Ga", "Ga", "Ga", "Sb", "Sb", "Sb", "Al", "Al", "Al", "Sb", "Sb", "Sb", "Ga", "Ga", "Ga", "Sb", "Sb", "Sb", "Al", "Al", "Al", "Sb", "Sb", "Sb", "Ga", "Ga", "Ga", "Tm", "Tm", "Tm", "Tm", "Tm", "Tm", "Sb", "Sb", "Sb", "Tm", "Tm", "Tm", "Tm", "Tm", "Tm", "Tm", "Tm", "Tm", "Tm", "Tm", "Tm", "Tm", "Tm", "Tm"], "cartesian_positions_angstrom": [[-1.704, 6.116, -15.708], [-4.989, 5.004, -15.6], [0.803, 3.477, -15.604], [-2.435, 2.334, -15.614], [0.034, -0.134, -15.484], [-2.199, 4.303, -13.346], [-6.578, 4.23, -13.134], [2.313, 4.397, -13.077], [0.032, 2.25, -12.384], [-4.316, 6.449, -12.362], [-4.37, 2.039, -12.556], [-1.269, 4.67, -10.44], [-6.487, 5.503, -10.41], [1.942, 4.331, -9.932], [-1.832, 7.339, -10.33], [-0.066, 1.974, -9.343], [-3.317, 2.927, -9.799], [-4.289, 6.647, -9.211], [-4.342, 4.37, -7.746], [0.009, 0.006, -7.575], [-0.16, 4.512, -7.895], [-6.537, 4.358, -6.152], [2.179, 4.358, -6.152], [-2.179, 4.358, -6.152], [-2.179, 6.537, -4.608], [-6.537, 6.537, -4.608], [-2.179, 2.179, -4.608], [-4.358, 2.179, -3.064], [-4.358, 6.537, -3.064], [0.0, 2.179, -3.064], [-4.358, 4.358, -1.532], [0.0, 0.0, -1.532], [0.0, 4.358, -1.532], [-6.537, 4.358, 0.0], [2.179, 4.358, 0.0], [-2.179, 4.358, 0.0], [-2.179, 6.537, 1.544], [-6.537, 6.537, 1.544], [-2.179, 2.179, 1.544], [-4.358, 2.179, 3.088], [-4.358, 6.537, 3.088], [0.0, 2.179, 3.088], [-4.358, 4.358, 4.62], [0.0, 0.0, 4.62], [0.0, 4.358, 4.62], [-6.537, 4.358, 6.152], [2.179, 4.358, 6.152], [-2.179, 4.358, 6.152], [-2.191, 6.539, 7.69], [-6.551, 6.537, 7.684], [-2.198, 2.179, 7.689], [-0.016, 2.189, 9.268], [-4.376, 6.548, 9.272], [-0.019, 6.554, 9.284], [-4.391, 8.731, 11.154], [-4.405, 4.376, 11.194], [-0.016, 4.381, 11.187], [-6.574, 6.558, 11.557], [-2.213, 6.547, 11.587], [-2.209, 2.212, 11.572], [-8.767, 4.366, 13.933], [-0.092, 4.4, 13.956], [-4.379, 4.392, 13.965], [-6.628, 6.564, 14.599], [-2.265, 2.127, 14.632], [-2.182, 6.648, 14.644], [-4.334, 2.175, 17.033], [2.519, 4.041, 17.037], [-6.896, 4.693, 17.047], [-3.552, 5.684, 17.192], [-0.704, 2.919, 17.128], [-4.07, 7.724, 19.846], [-4.95, 4.176, 19.888], [-2.325, 1.625, 19.841], [1.254, 2.419, 19.865], [-1.432, 5.078, 19.832], [-6.989, 4.754, 22.651], [-3.511, 5.683, 22.531], [-0.922, 3.061, 22.531], [2.615, 3.864, 22.589], [-4.337, 2.162, 22.554]]}}], "notes_on_the_results": {"notes": ["in cells 1 and 2 the two interfaces together are rich in the semiconductor's anions, as the search could choose among a face's endings and add atoms; a real contact with fewer to draw on could have another barrier", "at electron barriers under 0.15 eV the Fermi level is inside r²SCAN's own conduction band, whose electrons may hold the barrier up", "in all of its cells the two crystals have mixed, so the interface isn't abrupt: the barrier there is that of the mixed layer found, and not of the contact's own crystal and face, and the interface energy includes the heat of that reaction, as far as this thin cell and short search let it go", "the search could add or remove atoms at the chemical potentials given, as if from a reservoir, and the interface energy includes what that gained; had the two crystals been their only source, with pure elements left over or the alloy's proportions shifted, the same cells would give −1.90 J/m², or less if those elements reacted in turn", "the learned potential has this contact's own cell up to 4% from r²SCAN's, so its choice of cells, and the strain energy that the interface energy rests on, are less sure", "along (001) this ordered alloy is a stack of pure planes, and the search tried only three of each face's four endings, so which parent compound's layer meets the contact, and a surplus of up to a plane, may come from that limit or from only a slight preference"]}, "run_times": ["structure search with the learned potential PET-MAD, 2 runs (81 to 128 atoms): 475 to 664 s each on 16 vCPUs (AMD EPYC).", "r²SCAN relaxation in our DFT code, 2 runs (81 to 128 atoms): 188 to 283 s each on 16 vCPUs (AMD EPYC, Intel Xeon).", "r²SCAN single point in our DFT code (128 atoms): 626 s on 16 vCPUs (AMD EPYC).", "r²SCAN single point in our DFT code (81 atoms): 82 s on 16 vCPUs (AMD EPYC)."]}